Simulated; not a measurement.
{"material": "amorphous Fe₅₀Sn₅₀", "nominal_atomic_percent": {"Fe": 50.0, "Sn": 50.0}, "how_its_cells_were_made": "The learned potential PET-OMat-S 1.0 cooled 4 melts of about 100 atoms (starting temperature 1200 to 1300 K) at 9.4 to 10 K/ps, with its pressure corrected to DFT's, to 45% of their starting temperature, and then to 300 K in a few ps. VASP, in r²SCAN at one k-point, with collinear spin from a ferromagnetic start, then relaxed each glass's atoms and volume at 0 K. So fast a quench leaves more disorder than a real glass has, and the composition may really crystallise or unmix.", "caution": "Some of these results are doubtful; see the notes after them.", "cell": "Number 2 of 4. One cell's values scatter about the glass's.", "atoms_in_the_cell": {"Fe": 50, "Sn": 50}, "structure": {"method": "A learned potential's quench, relaxed in r²SCAN by VASP.", "cubic_cell_side_angstrom": 12.492, "positions_angstrom": {"Fe": [[6.6, 4.49, 5.46], [9.07, 3.02, 11.69], [8.54, 0.73, 10.36], [5.11, 5.74, 0.59], [0.81, 5.69, 6.84], [4.81, 0.5, 5.13], [4.51, 5.34, 8.84], [6.55, 6.68, 9.28], [7.2, 1.44, 8.33], [7.11, 4.18, 0.33], [2.27, 6.12, 9.34], [5.77, 6.34, 6.91], [4.92, 2.92, 11.96], [9.31, 10.42, 2.24], [2.54, 4.0, 8.07], [8.21, 5.08, 10.26], [7.01, 6.73, 11.84], [7.38, 8.97, 2.85], [4.28, 7.84, 8.69], [7.41, 6.49, 1.77], [3.13, 6.09, 2.9], [2.44, 4.54, 5.51], [4.31, 6.73, 10.95], [7.05, 2.73, 10.45], [7.17, 0.13, 6.08], [4.73, 2.83, 8.84], [5.57, 9.02, 4.7], [4.95, 0.42, 7.76], [1.84, 6.93, 4.95], [6.74, 4.1, 8.16], [5.39, 10.91, 6.4], [6.13, 8.62, 0.64], [3.25, 4.38, 10.8], [3.15, 6.38, 7.05], [7.06, 11.1, 1.51], [5.33, 7.48, 2.7], [2.99, 11.84, 6.47], [6.36, 11.27, 4.0], [3.35, 2.1, 6.47], [5.9, 2.28, 6.45], [5.6, 2.84, 1.81], [4.42, 6.32, 4.87], [8.58, 8.51, 0.72], [5.65, 5.07, 2.89], [4.54, 4.27, 6.67], [4.95, 9.97, 2.33], [5.8, 4.74, 10.72], [3.76, 10.86, 4.35], [3.26, 8.5, 3.56], [1.35, 9.88, 4.7]], "Sn": [[3.16, 3.96, 1.2], [6.71, 8.73, 7.3], [2.24, 1.01, 8.63], [8.49, 2.64, 6.0], [9.91, 7.84, 3.12], [8.56, 6.01, 7.46], [1.98, 0.58, 4.34], [10.56, 4.92, 2.95], [0.91, 1.8, 1.82], [2.09, 10.62, 2.2], [10.99, 1.08, 5.37], [11.34, 1.77, 11.03], [10.87, 4.93, 5.96], [9.39, 3.02, 8.93], [0.7, 10.61, 7.34], [2.24, 8.58, 10.57], [0.74, 7.71, 2.55], [1.35, 5.9, 12.11], [7.86, 3.72, 3.09], [1.7, 11.26, 11.82], [0.55, 3.83, 9.77], [10.88, 5.82, 9.9], [3.35, 8.88, 6.26], [8.87, 10.97, 11.97], [4.78, 11.03, 12.32], [0.62, 2.83, 6.49], [8.56, 10.26, 5.1], [11.37, 8.65, 0.3], [5.91, 8.96, 10.51], [7.06, 11.28, 8.81], [8.89, 8.08, 10.43], [7.3, 1.32, 0.35], [11.42, 11.43, 10.12], [3.75, 10.61, 8.77], [4.38, 3.16, 4.22], [4.71, 0.31, 2.38], [10.33, 2.24, 1.5], [9.66, 12.33, 7.74], [3.49, 7.98, 0.84], [5.28, 0.7, 10.44], [2.39, 1.77, 11.53], [8.3, 0.51, 3.26], [0.24, 7.77, 8.51], [11.89, 7.98, 5.55], [11.43, 11.78, 1.03], [7.21, 6.86, 4.55], [0.93, 4.49, 3.42], [11.49, 10.93, 3.95], [9.52, 5.64, 0.17], [9.78, 9.11, 7.61]]}}, "density": {"method": "The volume that VASP's r²SCAN gave after the learned potential's quench.", "known_error": "Against 31 measured amorphous metals it was 3% high on average, and its root-mean-square error in a change was 9%.", "g_per_cm3": 7.43}, "notes_on_the_results": {"caution": ["Some or all of this alloy's cells have partly unmixed, into domains about as wide as a cell. So the values can depend on the cell's size, and needn't be a uniform glass's."]}}